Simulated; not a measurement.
{"formula": "Rb4NaCe3S8", "space_group": "R-3m", "property": "Bader charges", "method": {"name": "r²SCAN+rVV10, with Bader's analysis of the density", "program": "our DFT code", "known_error": "In our tests on over 100 crystals, our DFT code's and VASP's mean charges of an element differed by 0.01 e in the median, and by about 0.3 e at most, in perchlorates, where our DFT code's match a calculation with all the electrons."}, "notes": ["A Bader charge is not an oxidation state: in a salt it's usually smaller, and in an alloy it also counts how the atoms share the space.", "Our own script averages the atoms' charges, and gives any maximum of the density on a bond between two like atoms of a non-metal or metalloid to those atoms.", "Electrons between the atoms, as in an electride, count as an atom's unless the density has a maximum there.", "The remaining notes are on the crystal's structure and ground state.", "r²SCAN leaves the 4f electron of trivalent Ce at the Fermi level, which can make an insulator a metal. A partly filled 4f shell has several states in r²SCAN, and a calculation can end in one that is up to 0.1 eV per atom above the lowest.", "r²SCAN+rVV10 can give a metal moments that are too large, or that the real one lacks, and can choose the wrong order."], "caution": "The crystal's structure or ground state is in some doubt; see the notes after the results.", "values": {"mean_charges_e": {"Rb": 0.8, "Na": 0.86, "Ce": 1.97, "S": -1.24}, "mean_basin_volumes_Å3": {"Rb": 28.0, "Na": 9.4, "Ce": 19.3, "S": 34.3}}, "structure": {"cell": {"a": 8.333, "c": 22.636}, "sites": [["Rb", "3a", 0, 0, 0], ["Rb", "9e", 0.5, 0, 0], ["Na", "3b", 0, 0, 0.5], ["Ce", "9d", 0.5, 0, 0.5], ["S", "6c", 0, 0, 0.2327], ["S", "18h", 0.1579, 0.8421, 0.1023]], "relaxed_in": "r²SCAN+rVV10", "starting_structure": "a calculated one from the Alexandria database"}, "ground_state": {"method": "r²SCAN+rVV10", "program": "our DFT code", "energy_above_hull_meV_per_atom": 14, "magnetic_order": "ferromagnetic", "kind_of_order_is_decided_in_this_method": false}, "notes_on_the_results": {"notes": ["The remaining notes are on the crystal's structure and ground state.", "The magnetic order is undecided, since the lowest states are too close to rank with confidence.", "The ground state's Fermi level lies less than 0.1 eV above a gap of about 1.0 eV, with 1 electron between them for every 16 atoms, and less than 0.1 eV below a gap of about 0.4 eV, with 2 holes between them for every 16 atoms."]}, "run_times": {"this_property": ["Our DFT code, r²SCAN+rVV10 single point with Bader charges (16 atoms, 8×8×8 k-mesh, spin-polarised): 6.7 min on 16 vCPUs (Intel Xeon)."]}}